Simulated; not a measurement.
{"formula": "Rb4NaCr3Br12", "space_group": "Im-3m", "property": "magnetic ground state among collinear orders", "method": {"name": "r²SCAN+U+rVV10 (U = 1 eV on Cr)", "program": "dft", "known_error": "On oxides and halides with a U in our tests, it told rightly whether a magnet has a net moment or is an antiferromagnet in 158 of 184, missed measured ordered moments by 0.3 μB on average, and gave an order to 10 of 11 that really have none. Its competing phases and elements may have used any of our builds. Put on one zero, their energies agreed within 0.13 meV per atom in nine of ten, but about one magnetic run in fifty ended in another state."}, "notes": ["The moments are spins alone, and a site's is that within a sphere whose radius is about 0.4 of its atom's shortest bond.", "A label such as Br1 counts that element's sites, in the structure's order.", "The polarisation is averaged over about 0.1 eV."], "caution": "Some of these results are doubtful; see the notes after them.", "values": {"magnetic_order": "ferromagnetic", "kind_of_order_is_decided_in_this_method": true, "net_moment_μB_per_formula_unit": 11.0, "magnetisation_T": 0.22, "site_moments_μB": {"Cr": 3.38, "Br1": -0.03}, "spin_polarisation_at_fermi_level_percent": 100, "whole_band_gap_of_the_insulating_spin_eV": 3.97, "list_of_orders": [{"order": "parallel spins", "energy_meV_per_magnetic_atom": 0}, {"order": "spins opposed in 1/6 of the Cr–Cr pairs at 5.29 Å and 1/3 at 7.48 Å", "energy_meV_per_magnetic_atom": 26}, {"order": "spins opposed in 1/3 of the Cr–Cr pairs at 5.29 Å and 2/3 at 7.48 Å", "energy_meV_per_magnetic_atom": 48}, {"order": "spins opposed in 1/3 of the Cr–Cr pairs at 5.29 Å and half at 7.48 Å", "energy_meV_per_magnetic_atom": 48}, {"order": "spins opposed in all of the Cr–Cr pairs at 5.29 Å and none at 7.48 Å", "energy_meV_per_magnetic_atom": 227}]}, "structure": {"cell": {"a": 10.572}, "sites": [["Rb", "8c", 0.25, 0.25, 0.25], ["Na", "2a", 0, 0, 0], ["Cr", "6b", 0, 0.5, 0.5], ["Br", "12d", 0.25, 0, 0.5], ["Br", "12e", 0.2644, 0, 0]], "relaxed_in": "r²SCAN+U+rVV10 (U = 1 eV on Cr)", "starting_structure": "a calculated one from the Alexandria database"}, "ground_state": {"method": "r²SCAN+U+rVV10", "program": "dft", "energy_above_hull_meV_per_atom": 10}, "notes_on_the_results": {"notes": ["By their coarse meshes of k-points, the list's energies can be several meV off.", "The pairs that Br bridges at over 140° are Cr–Br–Cr at 5.29 Å (180°).", "This is the lowest state found from six collinear starts. The list's distances and energies, per Cr, are from rougher runs with fewer k-points, on the structure relaxed from parallel spins. With the two compared states relaxed and with the full k-points, the best other state of short period (spins opposed in 1/3 of the pairs at 5.29 Å and 2/3 at 7.48 Å) lies 29 meV per Cr higher. An order that turns over less often, as with two layers up and two down, or unevenly, as with one spin in four, lies closer to parallel spins, at +21 meV per Cr with the full k-points, but isn't counted as the best other state. The list leaves out further states, from +126 up.", "The Cr ions lie on a symmetry axis and, by a rough count from the net moment, may have their d level partly filled, and no run started from a Jahn–Teller distortion that alternates from ion to ion. So r²SCAN+U+rVV10 could have missed a gap that needs such a distortion, or an order of the orbitals or charges.", "The electrons with a U may settle in several states, and this is the lowest that a search found in this cell.", "It is a half-metal, with its gap in the minority spin.", "The crystal comes out as a metal with its U, which suits insulators: a U favours moments, and an order of charges or orbitals that would open a gap can be missed."]}}